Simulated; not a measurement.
{"formula": "CsCa(N3)3·H2O", "space_group": "P-1", "property": "band gap", "method": {"name": "HSE06, without phonons or spin–orbit coupling, but for the values that name the coupling", "program": "dft"}, "notes": ["Coordinates of k are in the reciprocal axes of the conventional cell.", "The remaining notes are on the crystal's structure and ground state.", "r²SCAN makes azides too stable beside N₂. So an azide can seem stable though the real one would release energy by giving off N₂."], "values": {"band_gap_eV": 5.41, "gap_type": "direct", "valence_top_at": "zone-boundary point k = (0.5, 0.5, 0)", "conduction_bottom_at": "zone-boundary point k = (0.5, 0.5, 0)", "least_direct_gap_eV": 5.41, "band_gap_with_spin_orbit_eV": 5.41}, "structure": {"cell": {"a": 6.835, "b": 7.569, "c": 8.793, "alpha": 71.24, "beta": 82.72, "gamma": 80.39}, "sites": [["Cs", "2i", 0.2424, 0.1806, 0.0956], ["Ca", "2i", 0.3097, 0.1871, 0.6], ["O", "2i", 0.1075, 0.4019, 0.7208], ["N", "2i", 0.0408, 0.8172, 0.4472], ["N", "2i", 0.1852, 0.8664, 0.4661], ["N", "2i", 0.2297, 0.6192, 0.893], ["N", "2i", 0.2559, 0.7743, 0.8705], ["N", "2i", 0.2799, 0.9313, 0.8504], ["N", "2i", 0.3077, 0.436, 0.3387], ["N", "2i", 0.3326, 0.9187, 0.4826], ["N", "2i", 0.3905, 0.5704, 0.2908], ["N", "2i", 0.4709, 0.7044, 0.2421], ["H", "2i", 0.026, 0.5419, 0.3113], ["H", "2i", 0.1565, 0.4909, 0.7612]], "relaxed_in": "r²SCAN", "starting_structure": "a measured one from the Crystallography Open Database"}, "ground_state": {"method": "r²SCAN", "program": "dft", "energy_above_hull_meV_per_atom": 206, "band_gap_eV": 4.5, "magnetic_order": "none"}, "notes_on_the_results": {"notes": ["The conduction bands are as low at a point near k = (0.5, 0.43, 0.23), to within 0.01 eV.", "Spin–orbit coupling doesn't change the gap in r²SCAN on this structure, and so is taken not to change HSE06's."], "on_the_method": {"known_error": "In our tests on crystals other than halides to which it gave 4 to 6 eV, HSE06 missed 14 measured band gaps by 0.4 eV on average, nearly always too narrow, and 28 edges of absorption by as much, either way."}}, "run_times": {"this_property": ["HSE06 single point with band energies (28 atoms, 18 k-points, bands at 7 k-points): 32 s on 16 vCPUs (AMD EPYC).", "r²SCAN+SOC single point with band energies (28 atoms, 24 k-points, with a search for the band edges over many further k-points): 27 s on 16 vCPUs (AMD EPYC).", "Together these used 16 vCPU-minutes.", "Of these, the runs added for a study of the band edges with spin–orbit coupling (methods run: r²SCAN+SOC) used 7.2 vCPU-minutes.", "A calculation may also rest on runs that weren't added for it."]}}